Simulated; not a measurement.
{"formula": "YMn4B", "space_group": "P6/mmm", "property": "magnetocrystalline anisotropy and orbital moments", "method": {"name": "r²SCAN with spin–orbit coupling, in the projected form, by second variation, summed by tetrahedra, without the spins' canting", "program": "dft", "known_error": "On 20 ferromagnetic metals in our tests, given their measured structures and orders, it had the measured easy direction for 16 and the anisotropy constant within a factor of two for 10, but another order can reverse its sign. r²SCAN has no unique form for spins that can tilt. On 60 random magnets with small cells, in the DFT code but with smearing, older PAW data and coarser k-meshes, the spin–orbit part in its multicollinear form, which we trust less, differed from the projected form's by a median of 21%, and had the other sign for 6."}, "notes": ["The anisotropy is for 0 K, and includes the dipolar energy. We haven't tested the orbital moments against measurements.", "The remaining notes are on the crystal's structure and ground state.", "r²SCAN can give a metal moments that are too large, or that the real one lacks, and can choose the wrong order.", "r²SCAN's large moments on Mn made several metals' volumes over 5% too large in our tests."], "values": {"anisotropy_constant_MJ_per_m3": -1.96, "anisotropy_energy_meV_per_magnetic_atom": -0.27, "easy_plane_at_right_angles_to": "c", "direction_is_clear_of_the_k_point_error": true, "field_that_turns_it_out_of_the_plane_T": 7.7, "spin_magnetisation_T": 0.64, "orbital_moments_μB": {"spins along c": {"Y1": -0.002, "Y2": 0.002, "Mn1": 0.003, "Mn2": 0.008}, "spins along a": {"Y1": -0.005, "Y2": -0.006, "Mn1": 0.01, "Mn2": 0.01}}}, "structure": {"cell": {"a": 5.316, "c": 7.171}, "sites": [["Y", "1a", 0, 0, 0], ["Y", "1b", 0, 0, 0.5], ["Mn", "2c", "1/3", "2/3", 0], ["Mn", "6i", 0.5, 0, 0.2929], ["B", "2d", "1/3", "2/3", 0.5]], "relaxed_in": "r²SCAN", "starting_structure": "a calculated one from the Alexandria database"}, "ground_state": {"method": "r²SCAN", "program": "dft", "energy_above_hull_meV_per_atom": 79, "magnetic_order": "ferrimagnetic"}, "notes_on_the_results": {"notes": ["In the calculated order, spins are opposed in all of the Mn1–Mn2 pairs at 2.60 Å and in none of the Mn2–Mn2 pairs at 2.66 Å. An element's sites are numbered as they come in the structure. The real crystal's pattern can be another.", "Spin–orbit coupling is added to the collinear state by second variation. In r²SCAN the spin moments within atomic spheres are Y1 −0.16, Y2 −0.18, Mn1 −3.54, Mn2 2.73, B −0.26 μB.", "The spins lie in the plane at right angles to c. Along c they cost 0.269 meV per magnetic atom more, so K = −1.96 MJ/m³, to within about 0.02 from the k-points and how they are summed.", "In meV per magnetic atom, the energy along a less that along c is made of −0.158 from spin–orbit coupling in second variation with smearing, +0.005 from removing the smearing and −0.116 from the dipolar fields between the atoms (without a sample's shape). Half the change in each element's spin–orbit energy is Y −0.019, Mn −0.137, B +0.000. That splits what two elements cause together equally between them, and would add up to the first part if second order were exact.", "Orbital moments are means over a site's atoms, projected on orthogonalised (Löwdin) atomic orbitals, in second variation, and positive where parallel to the atom's spin.", "As a magnet it has no easy axis, and so no magnetic hardness.", "The dipolar part is summed over the spin density of the run without spin–orbit coupling. It leaves out each atom's field on itself, taking an atom to be all the points that lie nearest to it. With touching spheres as the atoms, it would be −0.115 meV per magnetic atom, in place of −0.116.", "In its projected form, r²SCAN sees the spin density only along the direction that is being tested, so a tilt of the spins away from that direction has no exchange field. Symmetry lets the spins cant when they lie along some of these directions. The projected form leaves out the energy of that canting, which can exceed the whole anisotropy, and reverse its sign.", "The finest k-mesh has 2,352 points. The directions' energies are summed on it by tetrahedra, which have no smearing but converge more slowly with the k-mesh. The density, the spin and orbital moments and the elements' shares have a Gaussian smearing of 0.1 eV. The PAW data and the cutoff, of 528 eV, are the defaults of the DFT code."]}, "run_times": {"this_property": ["r²SCAN single point (12 atoms, 294 k-points, spin-polarised): 29 s on 4 vCPUs (Intel Xeon).", "NumPy and SciPy, dipolar sum over the spin density: 8 s on 4 vCPUs (Intel Xeon).", "r²SCAN single point with force-theorem magnetic anisotropy, continued from the converged state (12 atoms, 294 k-points, 2,352-point k-mesh for the non-self-consistent bands, spin-polarised): 3.7 min on 4 vCPUs (Intel Xeon).", "Together these used 17 vCPU-minutes."]}}